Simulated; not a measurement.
{"step": "CH3CH* → CH2CH* + H*", "face": "Ru(0001)", "about": "Part of a network of reactions for the thermal atomic layer deposition of Ru on itself. The slab was cut from the crystal at rev-vdW-DF2's lattice (a = 2.711, c = 4.276 Å), and is 6.4 Å thick, with its lowest 50% of atoms held. In rev-vdW-DF2's tests of this slab with Cl, CO and an adatom, a finer k-mesh than the energies' moved an energy of adsorption by up to 0.01 eV (0.5%), a wider cell (where the site was the same) by 0.01 eV (0.6%), and more held layers by 0.07 eV (3.3%), where the percentages are of those energies' mean size.", "method": "Plane-wave PAW DFT in our DFT code. rev-vdW-DF2 made the structures and vibrations, from starts that learned potentials proposed, and r²SCAN+rVV10, optB88-vdW and RPBE are single points on those structures. optB88-vdW is close kin to rev-vdW-DF2, so their agreement shows little, and RPBE has no dispersion, so it binds large fragments too weakly. A star marks what is adsorbed. Each fragment is alone in its cell on a clean face, where a film that grows is crowded and rough. Energies are electronic, with no zero-point energy unless they say so. The slab is Ru64, with its lowest 32 atoms held, in a cell of 1.02 nm² by 22.5 Å, with a dipole correction. Its k-mesh is 2×2 shifted for structures and 3×3 shifted for energies, which are extrapolated from a Gaussian smearing of 0.2 eV. Each energy had a search for lower electronic states. rev-vdW-DF2's also tested for a magnet, and the other methods have spin only where it found one. Wavenumbers are with the slab held still, so by the reduced mass the stretch of a bond to one of its atoms is too low, by up to about half where that atom is much the lighter. Reactants and products are each at their lowest found, and apart, from runs that aren't among those timed here. Atoms count as bonded within 1.22 times the sum of their covalent radii plus 0.1 Å, and hollows of different stacking aren't told apart.", "search": "The learned potential PET-MAD began 18 scans and 40 guesses with the bonds half made, and refined the lowest, which it also tried at 24 other places. Another learned potential climbed from 32 copies of the lowest tops. DFT tried 2 of the lowest paths, and a lower one may exist. Moves between sites and conformers are taken to be faster than the step. One calculator jumped between all these structures, which is the likely cause of any warning on its trajectory's energy.", "known_errors": ["Against 15 barriers of small molecules on Ru, Rh, Ir and NiAl, derived from measurements (three are those of functionals that match molecular beams, one of them RPBE), the mean absolute error was 0.41 eV (46% of the mean size) in rev-vdW-DF2, 0.50 (55%) in r²SCAN+rVV10, 0.35 (39%) in optB88-vdW and 0.16 (18%) in RPBE. On average rev-vdW-DF2 put the 7 from the gas 0.56 eV (77%) too low, the 5 splittings on the surface 0.29 eV (31%) too low and the 3 recombinations 0.28 eV (22%) too high. In rev-vdW-DF2, 29 differences between them of over 0.2 eV (0.87 on average) were 58% off, and 86% had the right sign. So rev-vdW-DF2 missed our pass mark (0.2 eV and 25%, with differences under 50% off and 85% right in sign). RPBE met it. Trends between faces are barely tested. No measured case had a halogen, a precursor or a large ligand, or was on Mo or a silicide.", "A random 162 steps were searched again on PET-MAD alone, about three times as hard and from another seed. In rev-vdW-DF2 its top was over 0.1 eV lower (about 14% of a typical barrier) in 24, and that much higher in 11. Only 10 of the lower ones were converged saddles that lead to the products, and those were at most 0.5 eV lower.", "As a test of the program alone, VASP made r²SCAN+rVV10 single points on the same structures for 1099 steps of smaller fragments without spin. Its barriers differed from our DFT code's by a mean 0.004 eV (0.6% of their mean size), and by at most 0.03."], "outcome": "The top is a saddle that was converged on DFT's forces, with a negative curvature along its mode. DFT relaxations from its two sides gave the structures before and after it. Those could stop at 0.05 eV/Å, so either may be a shelf and no true minimum.", "top_above_the_reactants_eV": {"rev-vdW-DF2": 0.31, "r²SCAN+rVV10": 0.26, "optB88-vdW": 0.4, "RPBE": 0.48, "range": "0.22 eV, 61% of their mean size (0.14 eV without RPBE)"}, "reaction_energy_eV": {"rev-vdW-DF2": -0.31, "r²SCAN+rVV10": -0.4, "optB88-vdW": -0.23, "RPBE": -0.11, "range": "0.29 eV, 110% of their mean size (0.17 eV without RPBE)", "signs": "agree"}, "rates": {"about": "By transition-state theory, at kT/h over the highest in free energy of the top and the two sides, with no tunnelling, diffusion or count of equivalent paths. Where two fragments meet, a constant is per site, and is to be multiplied by both coverages. The adsorbate's atoms vibrate harmonically on a rigid slab, with imaginary modes and those under 50 cm⁻¹ raised to that, which understates the entropy of what is loosely bound.", "°C": [200, 300, 400], "forward": {"rev-vdW-DF2_zero_point_change_to_the_top_eV": -0.12, "rev-vdW-DF2_prefactor_over_the_top_at_300_°C_per_s": "2.3e+12", "log10_rate_constant_per_s": {"rev-vdW-DF2": [10.3, 10.7, 11.0], "r²SCAN+rVV10": [10.8, 11.1, 11.3], "optB88-vdW": [9.3, 9.9, 10.3], "RPBE": [8.4, 9.1, 9.7], "range": [2.4, 2.0, 1.6], "range_without_RPBE": [1.5, 1.2, 1.0]}}, "backward": {"rev-vdW-DF2_zero_point_change_to_the_top_eV": 0.0, "rev-vdW-DF2_prefactor_over_the_top_at_300_°C_per_s": "1.1e+13", "log10_rate_constant_per_s": {"rev-vdW-DF2": [6.4, 7.6, 8.4], "r²SCAN+rVV10": [6.0, 7.3, 8.2], "optB88-vdW": [6.3, 7.5, 8.4], "RPBE": [6.7, 7.8, 8.6], "range": [0.7, 0.5, 0.4], "range_without_RPBE": [0.4, 0.3, 0.2]}}}, "in_rev-vdW-DF2": {"apart": {"CH3CH*": "C to 3 Ru; H to 1 Ru", "CH2CH*": "C to 3 Ru; H to 1 Ru; C to 1 Ru", "H*": "H to 3 Ru"}, "along_the_path": {"before": {"eV_against_the_top_on_the_structures_mesh": -0.17, "parting_C3–H5_Å": 1.17, "bonded": "C to 3 Ru; H to 1 Ru (×2); C to 1 Ru"}, "top": {"eV_against_the_top_on_the_structures_mesh": 0.0, "parting_C3–H5_Å": 1.54, "bonded": "C to 3 Ru; H to 1 Ru (×2); C to 1 Ru"}, "after": {"eV_against_the_top_on_the_structures_mesh": -0.5, "parting_C3–H5_Å": 2.5, "bonded": "C to 3 Ru; H to 1 Ru; C to 1 Ru; H to 3 Ru"}}, "at_the_top": {"bonds_to_the_slab_Å": {"C1–Ru(s)": [2.04, 2.14, 2.17], "H2–Ru(s)": [1.86], "C3–Ru(s)": [2.26], "H5–Ru(s)": [1.69]}, "own_bonds_Å": {"C1–H2": 1.2, "C1–C3": 1.45, "C3–H4": 1.1, "C3–H6": 1.09}, "bader_charge_e": -0.42, "bader_charges_e": {"C1": -0.42, "H2": 0.01, "C3": -0.08, "H4": 0.06, "H5": -0.04, "H6": 0.06}, "work_function_eV": {"clean": 5.3, "with_it": 4.76}, "d_band_centre_of_the_bonded_atoms_when_clean_eV": -1.46, "largest_move_of_a_slab_atom_Å": 0.13, "wavenumbers_cm-1": "869i 164 230 287 362 442 493 680 882 1029 1066 1134 1291 1409 1761 2043 2980 3061", "structure_Å": "C1 0.00 0.00 1.44; H2 -1.03 -0.48 1.81; C3 1.08 -0.46 2.30; H4 0.85 -1.29 2.99; H5 2.21 -1.21 1.58; H6 1.74 0.29 2.73; Ru(s) -1.37 -0.92 0.03; Ru(s) 0.01 1.53 0.08; Ru(s) 1.41 -0.91 0.12"}}, "run_times": ["a search for a fragment's poses with the learned potential PET-MAD (70 atoms): 147 s on 16 vCPUs (AMD EPYC).", "a search for a step's saddles with the learned potential PET-MAD (70 atoms): 251 s on 16 vCPUs (AMD EPYC).", "rev-vdW-DF2 search for a saddle and its ends in our DFT code, with the learned potential PET-MAD choosing the steps (70 atoms): 412 s on 16 vCPUs (AMD EPYC).", "rev-vdW-DF2 relaxation of a slab in our DFT code (64 atoms): 29 s on 16 vCPUs (AMD EPYC).", "rev-vdW-DF2 single point on a slab in our DFT code, with a search for lower electronic states, 3 runs (64 to 70 atoms): 16 to 310 s each on 16 vCPUs (AMD EPYC).", "r²SCAN+rVV10 single point on a slab in our DFT code, with a search for lower electronic states, 2 runs (64 to 70 atoms): 122 to 130 s each on 16 vCPUs (AMD EPYC).", "optB88-vdW single point on a slab in our DFT code, with a search for lower electronic states, 2 runs (64 to 70 atoms): 32 to 43 s each on 16 vCPUs (AMD EPYC).", "RPBE single point on a slab in our DFT code, with a search for lower electronic states, 2 runs (64 to 70 atoms): 24 to 33 s each on 16 vCPUs (AMD EPYC).", "searches for saddles and their ends with a learned potential, and not DFT (70 atoms): 15 s on one shared H100.", "rev-vdW-DF2 force constants of an adsorbate by finite differences in our DFT code (70 atoms): 379 s on 16 vCPUs (AMD EPYC)."]}